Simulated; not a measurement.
{"formula": "Ca3AlN3", "space_group": "P6_3/m", "property": "Bader charges", "method": {"name": "r²SCAN, with Bader's analysis of the density", "program": "our DFT code", "known_error": "In our tests on over 100 crystals, our DFT code's and VASP's mean charges of an element differed by 0.01 e in the median, and by about 0.3 e at most, in perchlorates, where our DFT code's match a calculation with all the electrons."}, "notes": ["A Bader charge is not an oxidation state: in a salt it's usually smaller, and in an alloy it also counts how the atoms share the space.", "Our own script averages the atoms' charges, and gives any maximum of the density on a bond between two like atoms of a non-metal or metalloid to those atoms.", "The remaining notes are on the crystal's structure and ground state.", "The gap in r²SCAN is typically 20 to 30% too narrow, by our tests."], "caution": "The crystal's structure or ground state is in some doubt; see the notes after the results.", "values": {"mean_charges_e": {"Ca": 1.45, "Al": 2.25, "N": -2.2}, "mean_basin_volumes_Å3": {"Ca": 13.5, "Al": 6.2, "N": 21.8}}, "structure": {"cell": {"a": 7.169, "c": 5.03}, "sites": [["Ca", "6h", 0.3517, 0.0715, 0.25], ["Al", "2c", "1/3", "2/3", 0.25], ["N", "6h", 0.0933, 0.6959, 0.25]], "relaxed_in": "r²SCAN", "starting_structure": "a guess, made by putting other elements into another crystal's structure, and relaxing or resizing it with learned potentials"}, "ground_state": {"method": "r²SCAN", "program": "our DFT code", "energy_above_hull_meV_per_atom": 70, "magnetic_order": "none"}, "notes_on_the_results": {"notes": ["The remaining notes are on the crystal's structure and ground state.", "The crystal lies 70 meV per atom above another structure of this formula, one from the Materials Project in space group P2_1/c."]}, "run_times": {"this_property": ["Our DFT code, r²SCAN single point with Bader charges (14 atoms, 216 k-points): 11 s on 4 vCPUs (Intel Xeon)."]}}